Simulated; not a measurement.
{"formula": "Cs2NaAl3F12", "space_group": "R-3m", "property": "large polarons", "method": {"name": "r²SCAN, by Fröhlich's model and Feynman's solution of it, from the band masses, the Born charges and the vibrations at Γ", "program": "dft", "known_error": "In our tests on six simple semiconductors and halides, the electrons' coupling lay within 20% of the value that follows from measurements in five (listed by Devreese, arXiv:cond-mat/0004497) and was half of it in CuCl (whose measured phonon we took from memory), and holes, edges of d or f bands and compounds of Pb, Bi or Po weren't tested."}, "notes": ["Masses are in electron masses, at the polar phonons' energy from each band edge, and α is the Fröhlich coupling. The model leaves out short-range forces, which can trap a carrier whatever its α.", "Here k is in the reciprocal vectors of the cell that is given.", "The remaining notes are on the crystal's structure and ground state.", "The gap of a halide in r²SCAN is typically 25 to 35% too narrow, by our tests."], "values": {"electron_frohlich_coupling": 5.4, "electron_polaron_binding_meV": 204, "electron_polaron_mass_m_e": 2.4, "hole_frohlich_coupling": null, "hole_polaron_binding_meV": null, "hole_polaron_mass_m_e": null, "mean_longitudinal_polar_phonon_meV": 35}, "structure": {"cell": {"a": 7.026, "c": 18.229}, "sites": [["Cs", "6c", 0, 0, 0.3785], ["Na", "3a", 0, 0, 0], ["Al", "9d", 0.5, 0, 0.5], ["F", "18h", 0.1251, 0.8749, 0.173], ["F", "18h", 0.1545, 0.8455, 0.9295]], "relaxed_in": "r²SCAN", "starting_structure": "a measured one from the Crystallography Open Database"}, "ground_state": {"method": "r²SCAN", "program": "dft", "energy_above_hull_meV_per_atom": 0, "magnetic_order": "none"}, "notes_on_the_results": {"notes": ["ε∞ is 2.02 and ε₀ is 7.05, and 1/ε∞ − 1/ε₀, as a mean over directions, is 0.350. The longitudinal polar modes that screen most lie between 9 and 92 meV. One mean stands for them only roughly.", "Electrons, at Γ: the conductivity mass is 0.50, and α uses ⟨√m⟩² = 0.49. Summed over the polar modes, α is 5.40, and with a mean phonon of 35 meV the length √(ħ/2mω) is 14.9 Å. The polaron is bound by 204 meV, and its mass is 2.4.", "Holes, at a point near k = (0, 0.22, 0.94): the conductivity mass is 13, and α uses ⟨√m⟩² = 16. Summed over the polar modes, α is 30.42, and with a mean phonon of 35 meV the length √(ħ/2mω) is 2.7 Å. The polaron is bound by 3520 meV, and its mass is 290000. With the band's anisotropy, the coupling adds to the polaron's mass, to first order, as α = 37.32 would in a round band. By direction and band, the masses run from about 6.8 to 80 or more, so one mass stands for them only roughly. The polaron's binding and mass are unsure, since so strongly coupled a carrier may well trap itself and hop, which a large polaron's model doesn't describe. None of these numbers for the holes counts as a value, since in some directions their band turns back short of the energy at which its mass is fitted, so that the fitted masses jump from one direction to the next.", "Each band within 0.12 eV of an edge is calculated out to 0.4 Å⁻¹ from it, and interpolated smoothly between the calculated directions. The conductivity mass is from the carriers' mean squared speed in those bands, by Boltzmann's weights. Their kT is set to two fifths of the phonons' energy, so that a parabolic band's current would be carried at that energy.", "For the coupling and the range of masses, a band is taken as a parabola in each direction, which understates α and the polaron's mass where it flattens further out. Where it doesn't reach the phonons' energy, the parabola is fitted where it comes nearest to that, and is rough. In the coupling, a split-off band counts by its Boltzmann factor at 300 K, or is left out if it's over 0.04 eV away and flat in some direction. A polaron's mass is the conductivity mass times the factor that Feynman's whole solution gives for the ellipsoid that best fits its band."]}, "run_times": {"this_property": ["r²SCAN DFPT Γ-point phonons, permittivity and Born charges with their ground state (18 atoms, 50 k-points, further k-points of its own for the field's response): 28 s on 16 vCPUs (AMD EPYC).", "r²SCAN single point with band energies, 2 runs (18 atoms, 50 k-points): 8 s (bands at 56 k-points) and 15 s (bands at 197 k-points) on 16 vCPUs (AMD EPYC).", "r²SCAN single point with band energies (18 atoms, 50 k-points, bands at 1 k-point): 10 s on 4 vCPUs (Intel Xeon).", "Together these used 14 vCPU-minutes."]}}